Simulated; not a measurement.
{"material": "amorphous SiO₂/largely crystalline HfO₂ with an oxide layer of 75% Mo and 25% Ti", "family": "dipole layers between amorphous silica and largely crystalline hafnia", "design": {"dopant": "Mo", "codopant": "Ti", "share": 25}, "added_cations_1e14_per_cm2": {"Mo": 5.44, "Ti": 1.81}, "method": "Learned potentials made this structure. NEP89 quenched the two films, and PET-MAD relaxed them, and then, with every mass set to 25 u, melted the middle of the stack at 5000 K, held it at 3200 K for 4.5 ps, cooled it to 1400 K in 9 ps and then to 100 K, and relaxed it. r²SCAN at 500 eV (PAW, Γ point, dipole correction) then relaxed it for up to 12 steps, towards 0.12 eV/Å. Atoms tagged 0 stayed where the potentials put them, and those tagged 2 moved as one body. The undoped stacks' and crystalline oxides' values were calculated beforehand in the DFT code, with the same PAW files. A threshold shift is the vacuum step of a blank, which is the same stack with a layer of HfO₂, less this stack's.", "check_against_measurements": "This method missed its check: for six elements, differences between mean shifts were 0.32 V off, where 0.25 was allowed and predicting no change gives 0.44. That supports a large change's direction, and not its size. The other quantities are unchecked. No measured shift was compared for Mo. Measured with Ti alone, in other stacks: about +0.25 V for 1 nm of its oxide (Maeng et al., Applied Physics Letters 96, 082905, 2010).", "limits": "There is no silicon channel, gate metal or fixed charge, and the layer was put at the interface by hand. The potentials have no explicit long-range electrostatics. PET-MAD's energies favour large dipoles more than r²SCAN's do, so it probably exaggerates differences between layers. The slab's free faces can set its gap. The melt's height is fixed by an assumed volume for each oxide, which the added thickness mostly repeats.", "note": "This is one small glass. Its step scatters from glass to glass by 0.6 to 1.2 V, depending on the layer, so only the mean of many is a prediction. A state's shares are as the DFT code divides it among the atoms, and another division would give other shares.", "zero_of_the_shifts": "The blank only adds HfO₂ to HfO₂, which should shift nothing, yet its vacuum step lies 0.26 ± 0.05 V from that of the stack with no layer, for an unknown cause. So the zero of these shifts is unsure by about that much, and those from the blank were mostly more negative than the measured ones.", "threshold_shift_of_all_cells_V": {"mean": -0.298, "standard_error": 0.073, "cells": 119, "mean_from_the_stack_with_no_layer": -0.015}, "r2SCAN": {"vacuum_step_hafnia_less_silica_eV": -1.201, "slab_gap_eV": 2.464, "highest_filled_state_shares": {"O": 0.95, "Si": 0.0, "Hf": 0.05, "Mo": 0.0, "Ti": 0.0}, "lowest_empty_state_shares": {"O": 0.38, "Si": 0.01, "Hf": 0.03, "Mo": 0.55, "Ti": 0.03}, "threshold_shift_V": 0.467, "largest_force_left_eV_per_angstrom": 0.67, "dopants": {"Mo": {"effective_coordination_number": 4.11, "oxygen_bond_angstrom": 1.797, "share_of_its_oxygens_on_Si": 0.19, "share_of_its_oxygens_on_Hf": 0.58}, "Ti": {"effective_coordination_number": 4.01, "oxygen_bond_angstrom": 1.853, "share_of_its_oxygens_on_Si": 0.56, "share_of_its_oxygens_on_Hf": 0.33}}, "Si_O_Si_bridges": 43, "oxygens_on_one_Si": 10, "O_O_bonds": 0}, "structure_from_the_learned_potentials": {"cell_angstrom": [10.5, 10.5, 31.0], "elements": "O O Si O O O O O O O Si O O O Si Si O O Si Si O O Si Si O O Si O Si Si O Si Si Si Si Si O Si Si O Si O Si O O O O O Si O O O O O O Si O O O O O O O Si O O Si O O O O O O Hf Hf Hf O O O Hf O O O O O Hf O O O Hf Hf Hf O O O Hf O O O O O Hf O O O O O O O Hf O O O O Hf O Hf O O Hf Hf O O O Hf O O O O O Hf O Hf Hf Hf Hf O Hf O O O Hf O Hf O O O Mo O O O Mo O O Mo Mo O O O O O O Ti O O O O O O O Mo O Mo Ti", "tags": "101000101101001011110110100000111000111111111010111100001000001000010111221122212111221111121222212112122121221211111212211122222221111211122221111111111111111111111111111111", "positions_angstrom": [[8.518, 8.843, 10.344], [10.096, 2.97, 6.414], [8.822, 0.194, 14.005], [10.276, 7.886, 8.537], [8.275, 9.634, 7.894], [0.673, 5.413, 7.655], [8.508, 4.622, 10.784], [6.567, 9.819, 5.749], [0.953, 6.645, 10.163], [9.184, 9.997, 12.583], [7.968, 6.648, 6.763], [6.711, 5.936, 13.606], [10.433, 0.871, 7.958], [6.603, 4.826, 8.755], [6.434, 6.956, 12.378], [10.237, 1.318, 6.404], [9.609, 1.58, 13.976], [7.221, 0.402, 14.139], [6.009, 0.431, 13.03], [1.423, 5.692, 11.362], [8.426, 7.992, 5.907], [3.521, 0.546, 10.797], [4.916, 3.285, 12.155], [3.906, 7.888, 8.313], [3.03, 6.02, 11.384], [9.047, 0.356, 5.779], [1.273, 0.52, 8.789], [5.052, 3.951, 6.933], [8.095, 9.594, 6.281], [8.754, 8.41, 8.845], [6.019, 3.876, 11.15], [3.649, 7.544, 11.37], [3.305, 2.03, 10.138], [2.573, 0.771, 6.249], [4.541, 2.48, 7.384], [5.128, 10.182, 6.414], [2.588, 8.573, 12.059], [0.614, 4.921, 14.11], [7.97, 9.335, 11.747], [7.515, 8.099, 12.667], [6.97, 4.896, 10.334], [4.941, 7.525, 12.327], [0.077, 2.116, 12.779], [3.516, 3.076, 11.359], [0.652, 3.464, 13.424], [2.347, 10.496, 7.685], [5.495, 1.915, 12.749], [4.578, 6.407, 8.164], [9.817, 3.723, 10.434], [0.798, 4.291, 10.819], [6.671, 6.372, 10.898], [9.744, 2.392, 11.379], [7.896, 7.128, 8.332], [5.435, 1.147, 7.096], [3.135, 2.264, 6.588], [9.962, 4.317, 7.376], [6.699, 10.346, 11.658], [4.354, 2.448, 8.99], [2.32, 7.533, 8.074], [6.473, 6.124, 6.406], [8.878, 5.3, 6.653], [1.109, 0.936, 5.569], [4.04, 8.186, 9.91], [0.96, 6.769, 8.549], [9.624, 3.639, 8.823], [4.681, 8.892, 7.299], [5.628, 5.337, 7.556], [1.83, 1.934, 9.446], [3.78, 10.468, 5.49], [0.814, 5.952, 12.854], [6.282, 0.855, 17.469], [1.064, 9.99, 10.007], [5.72, 5.714, 23.5], [6.975, 2.212, 25.081], [8.713, 3.854, 19.927], [6.139, 2.314, 21.374], [8.443, 5.716, 23.686], [5.721, 2.213, 23.499], [5.683, 0.463, 25.456], [0.747, 9.088, 21.376], [5.681, 7.469, 25.455], [8.868, 4.236, 17.904], [2.404, 2.036, 20.064], [7.263, 5.838, 16.406], [0.428, 3.965, 25.447], [9.559, 7.464, 23.974], [6.026, 3.69, 17.89], [9.768, 7.49, 21.875], [7.06, 0.415, 21.548], [3.47, 3.919, 20.154], [5.802, 5.79, 17.959], [6.977, 9.211, 25.081], [7.194, 7.493, 21.539], [3.195, 2.215, 23.695], [5.723, 9.209, 23.497], [9.558, 3.964, 23.973], [0.429, 0.464, 25.448], [9.983, 2.171, 19.821], [8.445, 9.213, 23.687], [4.608, 3.963, 21.88], [7.2, 6.039, 19.433], [4.307, 7.467, 23.985], [9.798, 9.17, 19.976], [8.124, 7.462, 25.504], [2.87, 3.964, 25.507], [4.714, 7.456, 21.91], [5.682, 3.967, 25.456], [9.126, 7.599, 17.589], [8.122, 3.964, 25.499], [1.72, 9.213, 25.081], [9.836, 3.868, 21.797], [0.428, 7.464, 25.448], [8.958, 0.048, 17.929], [5.103, 7.572, 17.851], [5.906, 5.839, 21.356], [2.027, 9.607, 19.694], [0.727, 2.2, 21.378], [0.471, 5.708, 23.491], [4.131, 2.39, 16.413], [1.721, 5.712, 25.08], [6.976, 5.714, 25.08], [1.788, 4.179, 21.194], [4.573, 9.336, 19.938], [7.506, 2.16, 19.816], [9.558, 0.465, 23.975], [3.193, 9.217, 23.695], [2.869, 0.465, 25.51], [3.193, 5.716, 23.694], [0.468, 2.212, 23.493], [8.124, 0.463, 25.502], [4.309, 0.465, 23.986], [9.8, 0.534, 21.809], [8.578, 7.499, 20.08], [8.595, 0.446, 20.13], [5.933, 9.132, 21.399], [4.309, 3.967, 23.984], [3.618, 7.522, 14.745], [5.336, 9.482, 18.04], [9.746, 5.775, 19.958], [0.47, 9.21, 23.493], [8.441, 2.213, 23.687], [1.722, 2.214, 25.079], [2.867, 7.464, 25.508], [0.596, 5.813, 21.441], [4.771, 10.055, 13.56], [4.887, 2.487, 19.801], [0.892, 3.01, 16.916], [3.578, 9.217, 14.791], [4.152, 9.704, 16.418], [1.843, 0.379, 21.733], [1.967, 9.741, 14.603], [3.197, 0.287, 20.25], [4.451, 0.492, 21.758], [3.012, 4.343, 18.177], [1.72, 4.467, 16.902], [5.813, 4.811, 14.795], [0.576, 5.684, 17.431], [6.706, 3.43, 15.114], [4.752, 5.252, 16.124], [4.65, 4.255, 13.446], [3.921, 0.666, 18.524], [1.94, 4.948, 15.109], [2.063, 10.229, 11.517], [1.74, 7.371, 21.205], [9.823, 5.211, 15.059], [7.152, 4.114, 21.344], [1.237, 1.034, 12.462], [9.323, 9.705, 15.232], [6.974, 9.051, 16.627], [4.697, 5.494, 19.767], [8.665, 9.207, 16.877], [7.193, 9.218, 19.547], [5.13, 2.161, 17.765], [9.046, 5.537, 16.752]]}, "structure_after_r2SCAN": {"cell_angstrom": [10.5, 10.5, 31.0], "elements": "O O Si O O O O O O O Si O O O Si Si O O Si Si O O Si Si O O Si O Si Si O Si Si Si Si Si O Si Si O Si O Si O O O O O Si O O O O O O Si O O O O O O O Si O O Si O O O O O O Hf Hf Hf O O O Hf O O O O O Hf O O O Hf Hf Hf O O O Hf O O O O O Hf O O O O O O O Hf O O O O Hf O Hf O O Hf Hf O O O Hf O O O O O Hf O Hf Hf Hf Hf O Hf O O O Hf O Hf O O O Mo O O O Mo O O Mo Mo O O O O O O Ti O O O O O O O Mo O Mo Ti", "tags": "101000101101001011110110100000111000111111111010111100001000001000010111221122212111221111121222212112122121221211111212211122222221111211122221111111111111111111111111111111", "positions_angstrom": [[8.536, 8.834, 10.346], [10.096, 2.97, 6.414], [8.82, 0.245, 13.977], [10.276, 7.886, 8.537], [8.275, 9.634, 7.894], [0.673, 5.413, 7.655], [8.538, 4.848, 10.702], [6.567, 9.819, 5.749], [0.922, 6.66, 10.153], [9.201, 10.015, 12.578], [7.968, 6.648, 6.763], [6.749, 5.975, 13.563], [10.433, 0.871, 7.958], [6.603, 4.826, 8.755], [6.414, 7.006, 12.355], [10.237, 1.318, 6.404], [9.627, 1.606, 13.966], [7.224, 0.494, 14.077], [6.033, 0.463, 12.956], [1.393, 5.75, 11.369], [8.426, 7.992, 5.907], [3.422, 0.646, 10.909], [4.938, 3.316, 12.106], [3.906, 7.888, 8.313], [2.994, 6.081, 11.376], [9.047, 0.356, 5.779], [1.273, 0.52, 8.789], [5.052, 3.951, 6.933], [8.095, 9.594, 6.281], [8.754, 8.41, 8.845], [6.126, 3.878, 11.18], [3.645, 7.595, 11.358], [3.267, 2.084, 10.131], [2.573, 0.771, 6.249], [4.541, 2.48, 7.384], [5.128, 10.182, 6.414], [2.675, 8.69, 12.032], [0.48, 5.172, 14.117], [7.985, 9.376, 11.721], [7.462, 8.174, 12.648], [6.97, 4.963, 10.319], [4.892, 7.49, 12.388], [-0.062, 2.339, 12.763], [3.546, 3.194, 11.289], [0.301, 3.713, 13.496], [2.347, 10.496, 7.685], [5.404, 1.91, 12.728], [4.578, 6.407, 8.164], [9.767, 3.83, 10.427], [0.765, 4.324, 10.874], [6.584, 6.425, 10.868], [9.514, 2.569, 11.417], [7.896, 7.128, 8.332], [5.435, 1.147, 7.096], [3.135, 2.264, 6.588], [9.962, 4.317, 7.376], [6.754, 10.431, 11.586], [4.354, 2.448, 8.99], [2.32, 7.533, 8.074], [6.473, 6.124, 6.406], [8.878, 5.3, 6.653], [1.109, 0.936, 5.569], [4.083, 8.192, 9.902], [0.96, 6.769, 8.549], [9.624, 3.639, 8.823], [4.681, 8.892, 7.299], [5.628, 5.337, 7.556], [1.838, 1.977, 9.362], [3.78, 10.468, 5.49], [0.764, 6.123, 12.824], [5.972, 1.154, 17.286], [1.048, 10.084, 10.083], [5.704, 6.019, 23.384], [6.959, 2.517, 24.966], [8.643, 4.116, 19.847], [6.083, 2.558, 21.259], [8.427, 6.021, 23.571], [5.705, 2.518, 23.384], [5.667, 0.768, 25.34], [0.815, 9.374, 21.252], [5.665, 7.774, 25.34], [8.732, 4.485, 17.834], [2.234, 2.344, 19.914], [7.198, 6.151, 16.403], [0.412, 4.27, 25.332], [9.543, 7.769, 23.859], [5.663, 3.962, 17.934], [9.777, 7.8, 21.766], [7.045, 0.708, 21.506], [3.441, 4.146, 20.048], [5.671, 6.096, 17.877], [6.961, 9.516, 24.966], [7.166, 7.75, 21.493], [3.179, 2.52, 23.58], [5.707, 9.514, 23.382], [9.542, 4.269, 23.858], [0.413, 0.769, 25.333], [9.916, 2.472, 19.718], [8.429, 9.518, 23.572], [4.576, 4.234, 21.746], [7.058, 6.401, 19.345], [4.291, 7.772, 23.87], [9.889, 9.474, 19.861], [8.108, 7.768, 25.389], [2.854, 4.27, 25.392], [4.67, 7.812, 21.728], [5.666, 4.272, 25.341], [8.998, 7.877, 17.617], [8.106, 4.269, 25.384], [1.704, 9.518, 24.966], [9.801, 4.164, 21.697], [0.412, 7.769, 25.333], [8.792, 0.365, 17.841], [4.917, 7.895, 17.776], [5.836, 6.15, 21.217], [2.236, 9.866, 19.641], [0.647, 2.502, 21.269], [0.455, 6.013, 23.376], [4.143, 2.775, 15.953], [1.705, 6.017, 24.964], [6.96, 6.019, 24.965], [1.771, 4.486, 21.056], [4.771, 10.046, 19.654], [7.434, 2.411, 19.726], [9.542, 0.77, 23.86], [3.177, 9.522, 23.58], [2.853, 0.77, 25.395], [3.177, 6.021, 23.578], [0.452, 2.517, 23.378], [8.108, 0.768, 25.387], [4.293, 0.77, 23.871], [9.794, 0.84, 21.71], [8.56, 7.81, 20.035], [8.56, 0.71, 20.067], [5.93, 9.43, 21.254], [4.293, 4.272, 23.869], [3.065, 7.69, 14.589], [4.905, 9.834, 17.628], [9.662, 6.037, 19.866], [0.454, 9.515, 23.378], [8.425, 2.518, 23.572], [1.706, 2.519, 24.964], [2.851, 7.77, 25.393], [0.556, 6.096, 21.318], [4.898, 9.943, 13.49], [4.665, 2.466, 19.784], [0.706, 3.112, 16.751], [3.326, 9.345, 14.368], [3.672, 9.906, 16.038], [1.858, 0.708, 21.616], [1.893, 10.186, 13.767], [3.209, 0.736, 20.171], [4.413, 0.765, 21.707], [2.989, 4.213, 18.007], [1.614, 4.517, 16.827], [5.785, 4.92, 14.743], [0.575, 5.751, 17.477], [6.758, 3.639, 15.226], [4.718, 5.588, 15.98], [4.681, 4.295, 13.394], [3.544, 1.047, 18.121], [1.836, 5.077, 15.064], [1.942, 10.403, 11.682], [1.731, 7.629, 21.082], [9.763, 5.633, 15.087], [7.073, 4.4, 21.199], [1.189, 1.492, 12.233], [9.239, 9.763, 15.242], [6.778, 9.341, 16.613], [4.542, 5.787, 19.652], [8.479, 9.466, 16.891], [7.346, 9.478, 19.607], [4.776, 2.446, 17.502], [8.949, 5.85, 16.779]]}, "run_times": ["melt and quench of 2 cells with the learned potential PET-MAD, 64 runs (174 atoms): 2,381 to 6,620 s each on 4 vCPUs (AMD EPYC, Intel Xeon).", "r²SCAN relaxation, 127 runs (174 atoms): 99 to 1,526 s each on 16 vCPUs (AMD EPYC, Intel Xeon).", "HSE06 single point, 4 runs (174 atoms): 614 to 946 s each on 16 vCPUs (AMD EPYC, Intel Xeon)."]}